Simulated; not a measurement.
{"about": "The threshold displacement energy is the least kinetic energy that one atom of a crystal has to be given for a defect to be left behind. It decides which ions and electrons damage the crystal in plasma etching, ion implantation and electron microscopy, and it depends strongly on the direction of the kick.", "case": "N, bonded to 4 B, in BN (zinc blende structure), kicked in one direction (about 3° off [1 1 0], 33° from pointing at a bonded neighbour)", "series": ["Displacing N, bonded to 4 B, in BN (zinc blende structure), as the kick's direction (indexed in cubic axes) changes", "Displacing an atom X, bonded to 4 A, in crystals AX of the zinc blende structure, with the kick's direction fixed (about 3° off [1 1 0], 33° from pointing at a bonded neighbour), as the crystal changes"], "method": "Born–Oppenheimer molecular dynamics in r²SCAN, in VASP (plane waves to 400 eV, the PAW files B_GW, N_GW_new, the Γ point alone, no spin, and Gaussian smearing of 0.1 eV), in a cell of 184 atoms at the lattice constants of r²SCAN. One atom of the relaxed crystal is given the kick, and our own velocity Verlet integrator moves the atoms on VASP's forces. Friction on the half of the atoms that lie farthest from the kick stands in for the rest of the crystal. A trajectory ends once every atom is back on a site of its own element, though not necessarily its first one, or once the damage has stopped changing. What is left is then relaxed, and counts as damage if an atom is still out of place and the cell lies over 0.5 eV above the perfect one. The kick is raised in strides of 20%, or more while no atom gets far, and the first stride that leaves damage is halved. Where an atom first went over 1.8 bonds and came back, at under two thirds of the threshold, the kicks 9.5% on either side are tried too.", "limits": "The nuclei are classical and start at rest, with no thermal or zero-point motion, which would blur the threshold. The electrons stay in their lowest state without spin, so excited states and doping play no part. The cell as a whole is neutral, though a vacancy and an interstitial in it can take opposite charges. Damage counts as lasting if it's still there at the end, however small the barrier to its healing, so much of it may not survive at room temperature. A stronger kick doesn't always leave more damage, and a narrow window of damage can be missed between the kicks that were tried, or below them.", "tests_of_the_method": "The cell's size, the friction and the rules for ending a trajectory were tested without DFT, on 180 thresholds in eight classical models of Si, diamond, SiC, GaN, CdTe, quartz and MgO, against longer runs in cells of about 4,000 atoms with no friction, and with the damage relaxed in both. Of the thresholds for any damage, 60% were the same and 86% within 20%, but 8% differed by over a factor of 1.5, and those for a vacancy and an interstitial did about as well. In the same models a search in steps of 9.5% found a lower window of damage in a tenth of the cases, a median 30% lower. The PAW files' errors at short range are from two free atoms' energy in r²SCAN, in VASP at 400 eV, less that with all electrons, in PySCF. Of 24 relaxed vacancy–interstitial pairs that were drawn at random (in Al2O3, AlN, GaAs, Ge, MgO, Si3N4, SiC, SiGe, SiO2), and run for 0.5 ps at about 250 K, 24 lasted. ", "lab_check": "In tetrahedral semiconductors this method passed its check against measurements. It sets r²SCAN's least threshold for a vacancy and an interstitial, over 10 to 16 directions, against one study's least threshold for each atom, as measured by irradiation with electrons: Si in Si, 10.4 against 12.9 eV (−19%, Loferski and Rappaport, Phys. Rev. 111, 432 (1958)); Ge in Ge, 9.52 against 14.5 eV (−34%, Loferski and Rappaport, Phys. Rev. 111, 432 (1958)); C in diamond, 31.1 against 35 eV (−11%, Phys. Rev. B 14, 3690 (1976)); C in SiC (3C), 18 against 21 eV (−14%, Limoge, C. R. Physique 9, 370 (2008)); As in GaAs, 10.4 against 10 eV (+4%, Barry et al., IEEE Trans. Nucl. Sci. 37, 1726 (1990)); P in InP, 10.4 against 8 eV (+30%, Massarani and Bourgoin, Phys. Rev. B 34, 2470 (1986)); Ga in GaN, 23.7 against 19 eV (+25%, IEEE Trans. Nucl. Sci. (2002)). The median error is 19%, against a pass mark of 25%. Of the 13 pairs whose measured values differ by a factor of 1.5 or more, 11 are in the right order, against a mark of 80%, and the error in their log ratios is 32% of those ratios' size, against a mark of 50%. Our rule for an empty site was changed after InP's first results had been seen. That is 7 of the 14 atoms that were planned, and the rest were left out for their cost and their little use in chips. Indium in InP wasn't among them, as its two measurements disagree (3 to 4 eV, and 6.7), but our 10.4 eV is at least 55% over both, and with 6.7 the pairs' order would just miss its mark. Our damage may be among any element and has to last only a picosecond or less, whereas a measurement is put down to one element, and sees only defects that last far longer.", "crystal_in_r²SCAN": {"name": "BN (zinc blende structure)", "axes_in_which_directions_are_indexed_Å": {"a": [3.609, 0.0, 0.0], "b": [0.0, 3.609, 0.0], "c": [0.0, 0.0, 3.609]}, "volume_per_atom_Å³": 5.88, "masses_Da": {"B": 10.81, "N": 14.01}, "shortest_distance_between_the_supercell's_images_Å": 11.1, "the_struck_atom's_bonds_Å": {"B": [1.56, 1.56, 1.56, 1.56]}, "the_struck_atom's_Bader_charge": -2.19, "mean_Bader_charges": {"B": 2.19, "N": -2.19}}, "direction": {"name": "about 3° off [1 1 0], 33° from pointing at a bonded neighbour", "unit_vector": [0.73, 0.683, -0.04], "atoms_near_its_line": [{"element": "B", "ahead_Å": 1.31, "aside_Å": 0.85}, {"element": "N", "ahead_Å": 2.55, "aside_Å": 0.13}, {"element": "B", "ahead_Å": 2.55, "aside_Å": 1.56}, {"element": "B", "ahead_Å": 3.86, "aside_Å": 0.76}]}, "threshold_displacement_energy_in_r²SCAN": {"for_any_lasting_damage": {"eV": 28.4, "between_eV": [27.1, 29.7]}, "for_a_vacancy_and_an_interstitial": {"eV": 28.4, "between_eV": [27.1, 29.7]}, "about": "Each is the middle of the two kicks that it lies between. The second needs an empty site: one that is left over when as many sites as possible are each given an atom of their own, within 0.8 of their shortest bond, or 0.65 for an atom of another element that has a nearer site. The second is usually sought up to three times the first, or 153 eV. The first also counts switched bonds and swapped atoms, if they cost over 0.5 eV. Either counts damage among any of the crystal's elements, and not only the struck one."}, "kicks_tried_in_r²SCAN": [{"kick_eV": 11.9, "outcome": "no damage: the crystal healed", "farthest_move_of_the_struck_atom_Å": 0.83, "most_kinetic_energy_of_another_atom_eV": 2.0, "fs": 41, "steps": 28, "drift_in_energy_as_percent_of_the_kick": 0.1}, {"kick_eV": 17.2, "outcome": "no damage: the crystal healed", "farthest_move_of_the_struck_atom_Å": 1.07, "most_kinetic_energy_of_another_atom_eV": 3.0, "fs": 42, "steps": 33, "drift_in_energy_as_percent_of_the_kick": 0.0}, {"kick_eV": 20.6, "outcome": "no damage: the crystal healed", "farthest_move_of_the_struck_atom_Å": 1.25, "most_kinetic_energy_of_another_atom_eV": 3.5, "fs": 45, "steps": 37, "drift_in_energy_as_percent_of_the_kick": -0.1}, {"kick_eV": 24.8, "outcome": "no damage: the crystal healed", "farthest_move_of_the_struck_atom_Å": 1.58, "most_kinetic_energy_of_another_atom_eV": 4.2, "fs": 68, "steps": 56, "drift_in_energy_as_percent_of_the_kick": 0.5}, {"kick_eV": 27.1, "outcome": "no damage: the crystal healed", "farthest_move_of_the_struck_atom_Å": 2.28, "most_kinetic_energy_of_another_atom_eV": 4.5, "fs": 137, "steps": 73, "drift_in_energy_as_percent_of_the_kick": -0.5}, {"kick_eV": 29.7, "outcome": "damage (empty sites: 1 N; atoms between sites or sharing one: 2 N)", "farthest_move_of_the_struck_atom_Å": 2.49, "most_kinetic_energy_of_another_atom_eV": 4.9, "stored_energy_eV": 14.58, "fs": 179, "steps": 88, "drift_in_energy_as_percent_of_the_kick": -0.4}], "course_of_the_weakest_damaging_kick_in_r²SCAN": {"kick_eV": 29.7, "columns": ["fs", "the struck atom's distance from its site, Å", "its kinetic energy, eV", "the cell's potential energy, eV"], "rows": [[2.78, 0.54, 23.17, 6.34], [3.93, 0.73, 17.77, 10.89], [5.16, 0.91, 13.59, 12.93], [8.14, 1.25, 9.07, 15.07], [11.86, 1.58, 3.73, 21.3], [17.09, 1.85, 1.13, 23.59], [26.81, 2.21, 1.21, 23.16], [38.47, 2.4, 0.04, 22.77], [57.71, 2.39, 0.41, 20.76], [86.52, 2.13, 0.05, 21.86], [131.61, 2.31, 0.19, 19.73]], "highest_potential_energy": {"eV": 24.25, "as_percent_of_the_kick": 82, "fs": 20.8, "the_struck_atom's_distance_from_its_site_Å": 1.98}, "most_kinetic_energy_of_another_atom": {"element": "B", "eV": 4.88, "fs": 7.3}, "closest_approaches_Å": {"B–B": 1.91, "B–N": 1.09, "N–N": 1.23}, "error_of_the_PAW_files_for_two_free_atoms_that_close_as_percent_of_the_kick": {"B–N": -0.2, "N–N": 0.2}}, "what_it_leaves_in_r²SCAN": {"kick_eV": 29.7, "the_struck_atom_ends": "sharing a site of N with an atom of N, 2.2 Å from its start", "empty_sites": [{"element": "N", "from_the_struck_atom's_site_Å": 0.0}], "atoms_out_of_place": 2, "those_atoms": [{"atom": "the struck N (number 1)", "moved_Å": 2.21, "nearest_site": "N", "from_that_site_Å": 0.58, "from_the_nearest_empty_site_or_its_periodic_image_Å": 2.21, "shares_that_site_with_number": 45, "neighbours_Å": [["N", 1.31], ["B", 1.46], ["B", 1.47], ["B", 1.69]]}, {"atom": "another N (number 45)", "moved_Å": 0.76, "nearest_site": "N", "from_that_site_Å": 0.76, "from_the_nearest_empty_site_or_its_periodic_image_Å": 2.92, "shares_that_site_with_number": 1, "neighbours_Å": [["N", 1.31], ["B", 1.33], ["B", 1.35]]}], "atoms_that_took_a_like_atom's_site": 0, "stored_energy_eV": 14.58, "stored_as_percent_of_the_kick": 49}, "energies_by_method": {"about": "Single points in VASP, without spin, on the r²SCAN structures from the kick of 29.7 eV, each less the perfect cell's energy in the same method. They show how far the methods agree on the energies behind the threshold, and aren't thresholds themselves.", "potential_energy_of_its_highest_frame": {"r²SCAN": {"eV": 24.25}, "PBEsol": {"eV": 22.92, "percent_over_r²SCAN": -5.5}, "RPBE": {"eV": 23.36, "percent_over_r²SCAN": -3.7}, "HSE06": {"eV": 24.37, "percent_over_r²SCAN": 0.5}, "with_other_settings": {"r²SCAN on four k-points": {"eV": 24.25, "percent_over_r²SCAN": 0.0}, "r²SCAN at 900 eV, with the PAW files B_h_GW, N_h_GW": {"eV": 24.33, "percent_over_r²SCAN": 0.3}}, "the_methods_agree_on_its_sign": true}, "energy_stored_in_the_relaxed_damage": {"r²SCAN": {"eV": 14.58}, "PBEsol": {"eV": 13.91, "percent_over_r²SCAN": -4.6}, "RPBE": {"eV": 14.32, "percent_over_r²SCAN": -1.8}, "HSE06": {"eV": 14.46, "percent_over_r²SCAN": -0.8}, "with_other_settings": {"r²SCAN on four k-points": {"eV": 14.59, "percent_over_r²SCAN": 0.1}, "r²SCAN at 900 eV, with the PAW files B_h_GW, N_h_GW": {"eV": 14.6, "percent_over_r²SCAN": 0.1}}, "the_methods_agree_on_its_sign": true}, "spin": "In r²SCAN, a start from parallel moments on the atoms around the damage finds no lower state with spin."}, "projectiles_from_r²SCAN's_threshold_for_any_damage": {"about": "The least energy with which each could hand a free atom of this element 28.4 eV, in one head-on collision. These aren't a real ion's thresholds: it loses energy on its way in and pushes on several atoms at once, but in a compound can hand on more by way of another element's atom.", "ions_eV": {"H": 113.0, "He": 41.1, "B": 28.9, "F": 29.1, "Ar": 36.9, "As": 53.5, "Xe": 81.5}, "electron_keV": 157.0}, "structures": {"about": "Lengths are in Å, positions are Cartesian, and atoms are counted from 0.", "primitive_cell": {"symbols": ["B", "N"], "cell": [[0.0, 1.8044, 1.8044], [1.8044, 0.0, 1.8044], [1.8044, 1.8044, 0.0]], "positions": [[0.0, 0.0, 0.0], [0.9022, 0.9022, 0.9022]]}, "struck_atom_of_the_primitive_cell": 1, "supercell_in_primitive_vectors": [[5, -2, -3], [3, 3, -2], [4, -2, 2]], "struck_atom_of_the_supercell": {"number": 1, "starts_at": [0.902, 0.902, 0.902]}, "supercell_after_the_kick_of_29.7_eV": {"symbols": ["B", "N", "B", "N", "B", "N", "B", "N", "B", "N", "B", "N", "B", "N", "B", "N", "B", "N", "B", "N", "B", "N", "B", "N", "B", "N", "B", "N", "B", "N", "B", "N", "B", "N", "B", "N", "B", "N", "B", "N", "B", "N", "B", "N", "B", "N", "B", "N", "B", "N", "B", "N", "B", "N", "B", "N", "B", "N", "B", "N", "B", "N", "B", "N", "B", "N", "B", "N", "B", "N", "B", "N", "B", "N", "B", "N", "B", "N", "B", "N", "B", "N", "B", "N", "B", "N", "B", "N", "B", "N", "B", "N", "B", "N", "B", "N", "B", "N", "B", "N", "B", "N", "B", "N", "B", "N", "B", "N", "B", "N", "B", "N", "B", "N", "B", "N", "B", "N", "B", "N", "B", "N", "B", "N", "B", "N", "B", "N", "B", "N", "B", "N", "B", "N", "B", "N", "B", "N", "B", "N", "B", "N", "B", "N", "B", "N", "B", "N", "B", "N", "B", "N", "B", "N", "B", "N", "B", "N", "B", "N", "B", "N", "B", "N", "B", "N", "B", "N", "B", "N", "B", "N", "B", "N", "B", "N", "B", "N", "B", "N", "B", "N", "B", "N"], "cell": [[-9.0221, 3.6089, 5.4133], [1.8044, 1.8044, 10.8266], [0.0, 10.8266, 3.6089]], "positions": [[-0.01, -0.01, 0.03], [2.44, 2.43, 1.33], [-0.06, 1.78, 1.88], [0.81, 2.67, 2.82], [0.02, 5.4, 1.8], [0.91, 6.31, 2.7], [-1.83, 1.8, 3.63], [-0.94, 2.7, 4.55], [-0.05, 3.6, 3.66], [0.89, 4.51, 4.53], [-0.02, 1.8, 5.44], [0.9, 2.71, 6.32], [-3.61, 3.61, 3.61], [-2.71, 4.52, 4.51], [-1.8, 5.42, 3.6], [-0.9, 6.32, 4.51], [0.0, 7.22, 3.6], [0.9, 8.12, 4.51], [-1.83, 3.62, 5.43], [-0.91, 4.52, 6.32], [-0.01, 5.42, 5.42], [0.9, 6.32, 6.31], [-0.01, 3.62, 7.22], [0.9, 4.51, 8.11], [-5.43, 3.64, 5.41], [-4.55, 4.54, 6.32], [-3.61, 5.45, 5.39], [-2.71, 6.32, 6.31], [-1.8, 7.22, 5.4], [-0.91, 8.12, 6.32], [-0.01, 9.01, 5.42], [0.88, 9.91, 6.34], [-3.63, 3.63, 7.21], [-2.71, 4.52, 8.12], [-1.81, 5.42, 7.22], [-0.91, 6.31, 8.12], [-0.01, 7.21, 7.22], [0.9, 8.11, 8.13], [-1.8, 3.62, 9.02], [-0.89, 4.51, 9.92], [0.0, 5.41, 9.02], [0.91, 6.31, 9.93], [0.01, 3.61, 10.83], [0.93, 4.48, 11.74], [-7.03, 5.62, 5.17], [-6.14, 6.54, 5.61], [-5.22, 7.41, 5.19], [-4.47, 8.16, 6.29], [-3.58, 9.06, 5.4], [-2.7, 9.94, 6.32], [-1.81, 10.83, 5.42], [-0.92, 11.71, 6.34], [-7.25, 3.55, 7.29], [-6.35, 4.42, 8.23], [-5.47, 5.32, 7.36], [-4.53, 6.3, 8.14], [-3.62, 7.21, 7.2], [-2.72, 8.11, 8.12], [-1.81, 9.02, 7.22], [-0.91, 9.91, 8.13], [-0.02, 10.81, 7.25], [0.88, 11.71, 8.16], [-5.43, 3.57, 9.07], [-4.51, 4.5, 9.94], [-3.61, 5.41, 9.03], [-2.7, 6.31, 9.93], [-1.81, 7.21, 9.02], [-0.9, 8.11, 9.92], [0.0, 9.01, 9.03], [0.9, 9.91, 9.93], [-3.6, 3.61, 10.83], [-2.7, 4.51, 11.73], [-1.8, 5.41, 10.82], [-0.88, 6.3, 11.72], [0.01, 7.21, 10.82], [0.93, 8.11, 11.72], [-1.8, 3.61, 12.63], [-0.9, 4.51, 13.54], [0.01, 5.4, 12.64], [0.9, 6.31, 13.54], [-7.31, 7.16, 7.36], [-6.33, 8.1, 8.14], [-5.42, 9.01, 7.2], [-4.52, 9.92, 8.12], [-3.62, 10.83, 7.22], [-2.72, 11.73, 8.13], [-7.25, 5.38, 9.09], [-6.33, 6.3, 9.94], [-5.42, 7.21, 9.04], [-4.51, 8.12, 9.93], [-3.62, 9.02, 9.02], [-2.71, 9.92, 9.92], [-1.82, 10.82, 9.03], [-0.91, 11.73, 9.93], [-5.42, 5.41, 10.84], [-4.51, 6.31, 11.73], [-3.6, 7.22, 10.83], [-2.69, 8.12, 11.72], [-1.8, 9.02, 10.82], [-0.89, 9.93, 11.71], [0.0, 10.83, 10.83], [0.91, 11.73, 11.73], [-3.6, 5.41, 12.62], [-2.69, 6.32, 13.51], [-1.78, 7.22, 12.61], [-0.85, 8.13, 13.48], [0.03, 9.02, 12.6], [0.92, 9.93, 13.52], [-7.21, 10.82, 7.22], [-6.32, 11.73, 8.12], [-5.42, 12.64, 7.22], [-4.52, 13.54, 8.12], [-7.22, 9.02, 9.03], [-6.32, 9.93, 9.93], [-5.42, 10.83, 9.02], [-4.53, 11.74, 9.92], [-3.63, 12.64, 9.03], [-2.73, 13.55, 9.93], [-7.23, 7.22, 10.84], [-6.32, 8.12, 11.73], [-5.42, 9.02, 10.82], [-4.51, 9.93, 11.72], [-3.61, 10.84, 10.82], [-2.7, 11.74, 11.71], [-1.81, 12.64, 10.83], [-0.9, 13.54, 11.73], [-7.22, 5.42, 12.63], [-6.31, 6.32, 13.53], [-5.41, 7.22, 12.63], [-4.49, 8.14, 13.51], [-3.59, 9.04, 12.61], [-2.67, 9.95, 13.48], [-1.79, 10.84, 12.6], [-0.89, 11.74, 13.52], [0.01, 12.63, 12.63], [0.93, 13.54, 13.56], [-5.41, 5.41, 14.43], [-4.5, 6.3, 15.29], [-3.55, 7.24, 14.38], [-2.57, 8.17, 15.2], [-1.73, 9.04, 14.35], [-0.87, 9.95, 15.31], [0.02, 10.84, 14.42], [0.91, 11.74, 15.35], [-7.23, 12.64, 9.03], [-6.35, 13.56, 9.93], [-7.22, 10.83, 10.83], [-6.32, 11.74, 11.72], [-5.43, 12.64, 10.83], [-4.52, 13.55, 11.72], [-7.22, 9.03, 12.62], [-6.32, 9.94, 13.51], [-5.41, 10.85, 12.61], [-4.5, 11.77, 13.48], [-3.6, 12.66, 12.6], [-2.7, 13.55, 13.52], [-7.22, 7.22, 14.42], [-6.34, 8.13, 15.28], [-5.39, 9.08, 14.38], [-4.46, 10.06, 15.19], [-3.58, 10.9, 14.35], [-2.68, 11.76, 15.31], [-1.79, 12.65, 14.43], [-0.89, 13.54, 15.34], [-7.22, 12.61, 12.65], [-6.32, 13.51, 13.57], [-7.21, 10.82, 14.44], [-6.31, 11.72, 15.34], [-5.41, 12.62, 14.44], [-4.51, 13.53, 15.34], [-7.19, 9.0, 16.24], [-6.29, 9.88, 17.15], [-5.37, 10.82, 16.22], [-4.5, 11.72, 17.14], [-3.6, 12.63, 16.23], [-2.7, 13.54, 17.14], [-7.22, 14.42, 14.46], [-6.32, 15.33, 15.34], [-7.21, 12.62, 16.24], [-6.31, 13.53, 17.14], [-5.41, 14.43, 16.24], [-4.51, 15.33, 17.14], [-7.21, 14.44, 18.05], [-6.31, 15.36, 18.97]]}}, "run_times": ["r²SCAN relaxation of the crystal's own cell in VASP (2 atoms): 31 s on 16 vCPUs (AMD EPYC).", "r²SCAN relaxation in VASP (184 atoms): 177 s on 32 vCPUs (Intel Xeon).", "a leg of a r²SCAN trajectory in VASP, 6 runs (184 atoms): 614 to 2,097 s each on 32 vCPUs (AMD EPYC).", "r²SCAN relaxation after a trajectory, in VASP (184 atoms): 300 s on 32 vCPUs (Intel Xeon).", "single points in VASP (r²SCAN, PBEsol, RPBE), 3 runs (184 atoms): 93 to 138 s each on 32 vCPUs (AMD EPYC, Intel Xeon).", "single point in VASP (r²SCAN), 7 runs (184 atoms): 83 to 248 s each on 32 vCPUs (AMD EPYC, Intel Xeon).", "single points in VASP (r²SCAN, HSE06), 3 runs (184 atoms): 388 to 570 s each on 32 vCPUs (AMD EPYC, Intel Xeon).", "r²SCAN single point in VASP, with Bader's charges by critic2 (184 atoms): 85 s on 32 vCPUs (AMD EPYC)."]}